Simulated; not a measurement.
{"formula": "TaNb2B2", "space_group": "P4/mbm", "property": "plasma frequency and Fermi velocity", "method": {"name": "r²SCAN", "program": "The DFT code and BoltzTraP2 26.3.1", "known_error": "In our tests on 28 metals, its plasma frequencies missed the measured ones by 13% in the median and were mostly too high, most of all in the magnets Fe and FeSn, at 1.7 and 2.6 times the measured."}, "notes": ["BoltzTraP2 interpolated the bands from 399 irreducible k-points. The sums over the Fermi surface are at 300 K, without spin–orbit coupling. The plasma frequency is Drude's, unscreened. All electrons are taken to have one mean free path λ, which isn't calculated. Correlations that make electrons heavier are left out."], "structure": {"cell": {"a": 6.193, "c": 3.304}, "sites": [["Ta", "2a", 0, 0, 0], ["Nb", "4h", 0.1776, 0.6776, 0.5], ["B", "4g", 0.3932, 0.8932, 0]], "relaxed_in": "r²SCAN", "starting_structure": "a calculated one from the Open Quantum Materials Database"}, "values": {"plasma_frequency_eV": 4.56, "rms_fermi_velocity_1e5_m_per_s": 6.18, "resistivity_times_mean_free_path_1e-16_ohm_m2": 15.3, "lowest_plasma_frequency_eV": 4.1, "highest_plasma_frequency_eV": 5.36, "resistivity_times_mean_free_path_along_best_axis_1e-16_ohm_m2": 11.5, "resistivity_times_mean_free_path_along_worst_axis_1e-16_ohm_m2": 18.4}, "ground_state": {"method": "r²SCAN", "program": "dft", "energy_above_hull_meV_per_atom": 0, "magnetic_order": "none"}, "notes_on_the_results": {"notes": ["The plasma frequency is 4.10 eV in the ab plane and 5.36 along c, with a root mean square of 4.56. On their own k-mesh, these sums have 0.26 states per eV and atom at the Fermi level.", "The resistivity times λ is 18.4 × 10⁻¹⁶ Ω m² in the ab plane and 11.5 along c, with a harmonic mean of 15.3."]}, "run_times": {"this_property": ["r²SCAN single point with band energies (10 atoms, 350 k-points, bands at 74 k-points): 12 s on 4 vCPUs (AMD EPYC).", "r²SCAN single point with band energies, 4 runs (10 atoms, 350 k-points): from 6 s (bands at 165 k-points) to 12 s (bands at 320 k-points) on 16 vCPUs (AMD EPYC), summing to 37 s.", "BoltzTraP2, band interpolation and Boltzmann transport, 3 runs (10 atoms, 7 bands): from 5 s (165 irreducible k-points) to 7 s (399 irreducible k-points) on 4 vCPUs (Intel Xeon), summing to 18 s.", "Together these used 12 vCPU-minutes."]}}